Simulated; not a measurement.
{"material": "amorphous Mo₇₄Si₂₆", "nominal_atomic_percent": {"Mo": 74.0, "Si": 26.0}, "how_its_cells_were_made": "The learned potential PET-MAD-S 1.6 cooled 6 melts of about 100 atoms (starting temperature 2300 to 2700 K) at 25 to 29 K/ps, with its pressure corrected to DFT's, to 45% of their starting temperature, and then to 300 K in a few ps. VASP, in r²SCAN at one k-point, without spin, then relaxed each glass's atoms and volume at 0 K. So fast a quench leaves more disorder than a real glass has, and the composition may really crystallise or unmix.", "cell": "Number 6 of 6. One cell's values scatter about the glass's.", "atoms_in_the_cell": {"Mo": 74, "Si": 26}, "structure": {"method": "A learned potential's quench, relaxed in r²SCAN by VASP.", "cubic_cell_side_angstrom": 11.464, "positions_angstrom": {"Mo": [[7.21, 10.42, 1.3], [2.61, 4.61, 10.56], [9.1, 8.31, 2.38], [11.15, 4.24, 3.5], [1.2, 10.05, 0.42], [6.66, 7.59, 2.46], [4.45, 4.36, 6.37], [6.23, 9.19, 8.91], [9.04, 0.07, 2.87], [10.85, 7.29, 7.47], [3.49, 2.1, 8.95], [7.55, 9.96, 4.22], [0.45, 1.46, 7.84], [9.86, 0.38, 5.65], [7.99, 6.26, 0.6], [0.95, 5.83, 5.99], [0.32, 2.86, 5.63], [3.99, 11.24, 0.86], [7.19, 4.55, 7.63], [8.0, 11.05, 10.09], [10.56, 6.95, 4.25], [4.16, 7.17, 2.39], [4.02, 7.3, 9.64], [6.49, 1.65, 0.33], [6.21, 4.06, 1.86], [10.92, 0.84, 10.57], [8.47, 5.27, 3.15], [11.17, 1.94, 1.37], [1.24, 0.03, 4.99], [3.3, 10.01, 5.49], [6.2, 1.0, 2.86], [4.73, 11.33, 7.74], [7.53, 11.41, 7.23], [9.47, 5.34, 9.11], [4.63, 2.75, 4.18], [4.94, 9.87, 2.73], [11.45, 10.09, 6.79], [10.86, 9.98, 3.79], [3.29, 7.18, 5.24], [9.26, 9.04, 8.76], [5.76, 8.74, 0.05], [9.54, 5.21, 5.97], [7.57, 6.95, 4.99], [2.31, 9.35, 2.95], [8.88, 2.29, 9.53], [6.87, 6.74, 9.63], [3.08, 1.63, 6.06], [7.12, 4.29, 10.57], [1.96, 2.35, 3.26], [10.66, 6.02, 1.67], [1.86, 6.73, 0.6], [1.09, 6.02, 8.95], [9.43, 8.73, 5.77], [4.86, 4.63, 8.97], [0.28, 10.08, 9.32], [5.9, 2.2, 6.74], [5.48, 11.35, 5.2], [5.03, 5.94, 0.17], [10.7, 7.84, 11.01], [5.68, 6.79, 7.04], [10.04, 10.25, 0.69], [0.4, 3.12, 9.94], [2.18, 3.79, 7.6], [1.87, 8.34, 7.55], [2.22, 2.18, 0.38], [7.04, 3.84, 4.84], [8.39, 2.65, 2.48], [3.41, 10.0, 9.74], [8.82, 2.56, 7.06], [9.51, 3.81, 0.43], [5.31, 5.63, 4.17], [6.27, 2.05, 9.21], [1.67, 6.39, 3.23], [3.48, 4.52, 2.03]], "Si": [[1.04, 8.44, 5.08], [1.35, 0.17, 2.29], [8.26, 6.95, 7.47], [7.65, 1.24, 4.95], [1.63, 8.2, 10.1], [11.02, 1.41, 3.72], [1.05, 4.23, 1.32], [3.19, 6.15, 7.57], [8.86, 1.11, 0.5], [3.38, 8.72, 0.57], [4.69, 3.34, 11.17], [11.07, 4.1, 7.72], [9.81, 0.14, 8.27], [7.03, 9.04, 6.57], [4.28, 8.8, 7.46], [4.29, 2.14, 1.75], [8.27, 8.63, 11.1], [0.17, 8.28, 2.01], [3.52, 0.38, 3.62], [9.4, 3.03, 4.71], [2.22, 11.14, 7.68], [1.89, 0.49, 10.09], [11.27, 5.38, 10.9], [5.42, 8.36, 4.69], [2.54, 4.33, 4.65], [5.52, 11.26, 10.33]]}}, "density": {"method": "The volume that VASP's r²SCAN gave after the learned potential's quench.", "known_error": "Against 31 measured amorphous metals it was 3% high on average, and its root-mean-square error in a change was 9%.", "g_per_cm3": 8.63}, "resistivity": {"method": "Calculated by the Kubo–Greenwood formula, in r²SCAN without spin, by our plane-wave PAW DFT code, at 500 eV on a shifted 3×3×3 mesh. The formula's delta function is broadened to a half-width of 0.1 eV at 1/e of its height. The conductivity is averaged over the axes. The structure is VASP's relaxed one, with no thermal motion, so the temperature enters only by the Fermi function. Spin–orbit coupling, localisation beyond the cell, and a real sample's impurities, voids and surfaces are left out.", "known_error": "It narrowly missed our bar on 93 measured amorphous metals with under 40% of Mn, Fe and Co. It was about 10% low on average, and the root-mean-square error of the logarithm was 26% (32% among films), against 53% for one constant. By a split made afterwards, the 71 that are based on transition metals give 21% against 28%, with 83% of clearly different pairs in the right order, where our bar is 85%. All ten that measure over 300 µΩ cm came out at 0.4 to 0.7 of that. Only one of the 93 held nitrogen, and none was a boride or phosphide of an early transition metal.", "cautions": ["Some of these results are doubtful; see the notes after them."], "at_300_k_microohm_cm": 152.0, "at_other_broadenings_microohm_cm": {"0.05 eV": 171.0, "0.2 eV": 147.0, "0.4 eV": 136.0}, "notes_on_the_results": {"cautions": ["In this cell, the program found no broadening at which the conductivity is level at 300 K.", "Among the checked alloys that were calculated at 100 to 200 µΩ cm, one constant did as well as this method (22%), so a small difference from another such alloy may not be real."]}}, "density_of_states": {"method": "Our sums over the same levels, in r²SCAN without spin, by our plane-wave PAW DFT code, each broadened by exp(−x²/s²) with s = 0.15 eV, and counting both spins.", "known_error": "It wasn't checked against measurements. A measured Sommerfeld coefficient is larger than the bare one, by the electrons' coupling to vibrations and spins.", "at_the_fermi_level_per_ev_and_atom": 0.65}, "run_times": ["r²SCAN ground state and Kubo–Greenwood sums in our DFT code (100 atoms): 195 s on 16 vCPUs (AMD EPYC)."]}